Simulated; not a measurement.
{"material": "Fm-3m NiSi₂(111) on Cmce Ga(001)", "family": "joints between two conductors", "design": {"substrate": "Ga", "film": "NiSi2", "fit": 1}, "method": "One abrupt interface between two stoichiometric slabs in vacuum, at 0 K, with the film strained to the substrate. Indices are on the axes of each space group's standard setting. Each crystal was relaxed beforehand in r²SCAN+rVV10 in VASP. The learned potential PET-MAD ranked its faces and endings, and with D3 chose the arrangement, and but for magnetic metals and some other magnets set the film's thinning and inner displacements and each slab's far face, which DFT holds as they are. r²SCAN+rVV10 in our DFT code (PAW, 480 eV, dipole correction) relaxed up to 6 Å on each side of the interface, and the same atoms of each slab alone, for up to three pairs of endings. The values are those of the pair with the highest work of separation less the cost of its two cuts, which is the potential's less what the bare slabs gain in DFT.", "check_against_measurements": {"summary": "The works were compared with published values for 30 pairs. The 6 pairs of solid elements, whose values rest on estimated surface energies, were 0.27 J/m² off (root mean square), but the 24 of a metal on a carbide, nitride or boride, mostly measured as liquid drops and then raised by 28% (the median by which the solid metals' calculated surface energies exceed their liquids' measured surface tensions), were 1.3 J/m² too high on average, and their differences hardly beat predicting none (1.15 against 1.26 J/m²). The work functions of 41 faces, nearly all of elements, were 0.31 eV off, and 0.11 eV too low on average. Works between other compounds, and the distance, are unchecked. About a fifth of the library was added after this comparison: most of its magnets, ordered alloys and semimetals, every crystal of over 24 atoms, and those with Pr, Nd or a noble gas.", "properties": {"work of separation": {"bar": "missed, with an error in a change of 1.18 J/m², against a bar of 0.45 and 1.44 for predicting no change", "least_change_taken_as_resolved": "1.45 J/m²"}, "contact potential": {"bar": "missed, with an error in a change of 0.41 eV, against a bar of 0.30 and 0.82 for predicting no change", "least_change_taken_as_resolved": "0.45 eV"}}}, "warnings": ["Nothing tests how far the two crystals would react in time, or whether this interface could be grown. Other faces, endings or oxygen contents can give very different values."], "substrate": {"formula": "Ga", "space_group": "Cmce", "lattice_lengths_A": [4.465, 7.564, 4.483], "face": "(001)", "cells_in_the_ending": 1, "outer_planes_before_relaxing": "Ga, Ga at 0.8 Å, Ga at 2.2 Å, Ga at 3.0 Å", "bare_work_function_eV": 4.22}, "film": {"formula": "NiSi2", "space_group": "Fm-3m", "lattice_lengths_A": [5.375, 5.375, 5.375], "face": "(111)", "cells_in_the_ending": 1, "outer_planes_before_relaxing": "Si, Ni at 0.8 Å, Si at 1.6 Å", "on_the_relaxed_bare_face": "each element's outermost atom lies at a depth of 0.0 Å for Si and 0.7 Å for Ni", "note": "The lattice lengths are the unstrained crystal's, and the bare levels the strained film's.", "bare_work_function_eV": 4.69}, "fit": "4 cells of NiSi₂(111) on 3 of Ga(001), with [1-10] along [010], in 50.7 Å² and 84 atoms; the film is strained by +1.7% and −0.5% in the plane and −0.3% along its normal", "values": {"work_of_separation_J_per_m2": 1.52, "shortest_distance_across_A": 2.54, "contact_potential_eV": 0.47}, "standard_errors": {}, "definitions": {"work_of_separation_J_per_m2": "The energy to part the interface into two relaxed slabs, with the film still strained.", "shortest_distance_across_A": "The shortest distance between an atom of the substrate and one of the film.", "contact_potential_eV": "The film's work function less the substrate's, on the bare faces that join."}, "search": ["the learned potential PET-MAD, with D3's dispersion, relaxed 32 placings, and has a work of separation of 1.72 J/m² for this one", "Ga ends, before relaxing and in one cell of its face, in Ga, Ga at 0.8 Å, Ga at 2.2 Å, Ga at 3.0 Å", "NiSi₂ ends, before relaxing and in one cell of its face, in Si, Ni at 0.8 Å, Si at 1.6 Å"], "other_endings": [], "bonding": "shortest distance across 2.54 Å (Si–Ga, the film's atom first); contacts within 1.17 times their covalent radii and 0.7 Å of both atoms' shortest: Si–Ga 17.8 per nm² at 2.54–2.68 Å, Ni–Ga 5.9 per nm² at 2.56–2.68 Å", "structure": {"cell_A": [[-6.514, 3.845, 0.0], [-0.147, -7.69, 0.0], [0.0, 0.0, 38.4]], "symbols": "Ga Ga Ga Ga Ga Ga Ga Ga Ga Ga Ga Ga Ga Ga Ga Ga Ga Ga Ga Ga Ga Ga Ga Ga Ga Ga Ga Ga Ga Ga Ga Ga Ga Ga Ga Ga Si Ni Si Si Ni Si Si Ni Si Si Ni Si Si Ni Si Si Ni Si Si Ni Si Si Ni Si Si Ni Si Si Ni Si Si Ni Si Si Ni Si Si Ni Si Si Ni Si Si Ni Si Si Ni Si", "substrate_atoms": 36, "positions_from_the_learned_potential_A": [[-2.36, -1.97, 7.18], [-0.14, -3.14, 7.15], [-3.42, -0.48, 9.17], [-5.51, 0.73, 9.71], [-2.15, -1.32, 11.35], [-0.12, -2.52, 12.07], [-3.38, -0.6, 13.56], [-5.43, 0.57, 14.28], [-2.24, -1.34, 15.77], [-0.14, -2.4, 16.44], [-3.14, -0.82, 18.1], [-4.76, 0.86, 18.8], [-4.48, 1.88, 7.18], [-2.26, 0.7, 7.15], [-5.69, -4.32, 9.17], [-1.27, -6.96, 9.71], [-4.27, 2.52, 11.35], [-2.24, 1.32, 12.07], [-5.5, 3.25, 13.56], [-1.14, -7.06, 14.32], [-4.29, 2.51, 15.82], [-2.26, 1.27, 16.52], [-5.68, 3.19, 18.15], [-1.3, -6.53, 18.81], [-0.24, -5.81, 7.18], [-4.53, -3.14, 7.15], [-1.3, -4.32, 9.17], [-3.39, -3.12, 9.71], [-6.54, -1.32, 11.35], [-4.51, -2.52, 12.07], [-1.25, -4.44, 13.56], [-3.31, -3.27, 14.32], [-6.56, -1.28, 15.96], [-4.56, -2.6, 16.66], [-0.94, -4.03, 18.21], [-3.38, -3.65, 18.82], [-5.29, -1.78, 31.25], [-4.23, -3.71, 30.49], [-3.11, -1.8, 29.78], [-4.23, -3.71, 28.21], [-3.1, -1.8, 27.42], [-5.3, -1.81, 26.68], [-3.1, -1.81, 25.11], [-5.3, -1.82, 24.34], [-4.23, -3.74, 23.58], [-5.3, -1.81, 21.96], [-4.18, -3.7, 21.27], [-3.02, -1.72, 20.49], [-2.03, -3.7, 31.25], [-0.98, -5.64, 30.49], [-6.36, 0.12, 29.78], [-0.97, -5.63, 28.21], [-6.36, 0.12, 27.42], [-2.04, -3.74, 26.68], [-6.35, 0.12, 25.11], [-2.04, -3.75, 24.37], [-0.99, -5.69, 23.59], [-2.02, -3.76, 22.03], [-1.0, -5.75, 21.28], [-6.46, 0.09, 20.53], [-5.21, 2.07, 31.25], [-4.16, 0.13, 30.49], [-3.18, -5.65, 29.78], [-4.15, 0.13, 28.21], [-3.17, -5.64, 27.42], [-5.23, 2.03, 26.68], [-3.17, -5.65, 25.12], [-5.21, 2.05, 24.38], [-4.18, 0.1, 23.61], [-5.2, 2.06, 22.05], [-4.23, 0.13, 21.32], [-3.21, -5.7, 20.51], [-1.96, 0.14, 31.25], [-0.9, -1.79, 30.49], [-6.44, -3.73, 29.78], [-0.9, -1.79, 28.21], [-6.43, -3.72, 27.42], [-1.97, 0.11, 26.68], [-6.43, -3.72, 25.11], [-1.98, 0.11, 24.38], [-0.91, -1.82, 23.67], [-2.0, 0.09, 22.05], [-0.91, -1.84, 21.44], [-6.41, -3.87, 20.56]], "relaxed_positions_A": [[-2.36, -1.97, 7.18], [-0.14, -3.14, 7.15], [-3.42, -0.48, 9.17], [-5.51, 0.73, 9.71], [-2.15, -1.32, 11.35], [-0.12, -2.52, 12.07], [-3.38, -0.6, 13.56], [-5.43, 0.56, 14.31], [-2.22, -1.35, 15.76], [-0.14, -2.43, 16.47], [-3.14, -0.83, 18.12], [-4.77, 0.86, 18.82], [-4.48, 1.88, 7.18], [-2.26, 0.7, 7.15], [-5.69, -4.32, 9.17], [-1.27, -6.96, 9.71], [-4.27, 2.52, 11.35], [-2.24, 1.32, 12.07], [-5.5, 3.25, 13.56], [-1.13, -7.07, 14.33], [-4.31, 2.49, 15.78], [-2.29, 1.26, 16.52], [-5.68, 3.2, 18.14], [-1.33, -6.54, 18.83], [-0.24, -5.81, 7.18], [-4.53, -3.14, 7.15], [-1.3, -4.32, 9.17], [-3.39, -3.12, 9.71], [-6.54, -1.32, 11.35], [-4.51, -2.52, 12.07], [-1.25, -4.44, 13.56], [-3.3, -3.28, 14.34], [-6.55, -1.31, 15.95], [-4.53, -2.6, 16.68], [-0.95, -4.06, 18.25], [-3.39, -3.66, 18.85], [-5.26, -1.75, 31.29], [-4.21, -3.68, 30.54], [-3.08, -1.77, 29.83], [-4.2, -3.68, 28.25], [-3.07, -1.77, 27.47], [-5.28, -1.78, 26.73], [-3.1, -1.8, 25.15], [-5.3, -1.8, 24.37], [-4.21, -3.72, 23.59], [-5.3, -1.81, 21.98], [-4.18, -3.69, 21.29], [-3.03, -1.73, 20.53], [-2.0, -3.67, 31.29], [-0.95, -5.6, 30.54], [-6.34, 0.15, 29.83], [-0.94, -5.6, 28.25], [-6.33, 0.16, 27.47], [-2.02, -3.7, 26.73], [-6.33, 0.14, 25.15], [-2.02, -3.75, 24.4], [-0.98, -5.69, 23.6], [-2.01, -3.76, 22.06], [-1.0, -5.77, 21.31], [-6.46, 0.06, 20.57], [-5.19, 2.1, 31.29], [-4.13, 0.16, 30.54], [-3.15, -5.62, 29.83], [-4.13, 0.17, 28.25], [-3.15, -5.61, 27.47], [-5.2, 2.06, 26.73], [-3.16, -5.63, 25.17], [-5.2, 2.08, 24.41], [-4.18, 0.12, 23.62], [-5.21, 2.08, 22.08], [-4.24, 0.14, 21.35], [-3.21, -5.7, 20.55], [-1.93, 0.18, 31.29], [-0.88, -1.76, 30.54], [-6.41, -3.69, 29.83], [-0.87, -1.76, 28.25], [-6.4, -3.69, 27.47], [-1.94, 0.14, 26.73], [-6.43, -3.69, 25.15], [-1.98, 0.12, 24.41], [-0.9, -1.81, 23.68], [-2.01, 0.08, 22.07], [-0.9, -1.84, 21.44], [-6.4, -3.87, 20.57]], "largest_force_eV_per_A": 0.01}, "run_times": ["structure search with the learned potential PET-MAD and D3 (84 atoms): 131 s on 16 vCPUs (AMD EPYC).", "r²SCAN+rVV10 relaxation of a slab in our DFT code, 3 runs (36 to 84 atoms): 72 to 321 s each on 16 vCPUs (AMD EPYC, Intel Xeon).", "r²SCAN+rVV10 single point of a slab in our DFT code, 3 runs (36 to 84 atoms): 33 to 235 s each on 16 vCPUs (AMD EPYC, Intel Xeon)."]}